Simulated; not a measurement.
{"formula": "AgSbS2", "space_group": "C2/c", "property": "point defect", "of": {"defect": "N on S's site", "site": ["S", "8f", 0.1439, 0.1522, 0.699]}, "method": {"name": "HSE06 supercell at one k-point, with the atoms held where r²SCAN left them after a search in PBEsol, and corrected for its size", "program": "VASP 6.6.1, with our DFT code for the band gap and the permittivities, and pydefect 0.10.1 for the correction", "known_error": "Only two deep acceptors' levels were checked, which were 0.06 and 0.13 eV deeper than measured."}, "notes": ["Only the nearest neighbours are listed, so longer bonds may be left out.", "The remaining notes are on the crystal's structure and ground state.", "r²SCAN puts Cu's and Ag's filled d levels too high, so such a compound's gap is typically 0.6 to 1.1 eV too narrow, and can close."], "caution": "Some of these results are doubtful; see the notes after them.", "structure": {"cell": {"a": 12.796, "b": 4.627, "c": 13.274, "beta": 98.65}, "sites": [["Ag", "4a", 0, 0, 0], ["Ag", "4e", 0, 0.4918, 0.25], ["Sb", "8f", 0.2451, 0.0244, 0.8722], ["S", "8f", 0.1087, 0.3075, 0.4142], ["S", "8f", 0.1439, 0.1522, 0.699]], "relaxed_in": "r²SCAN", "starting_structure": "a measured one from the Crystallography Open Database"}, "values": {"host_band_gap_eV": 2.12, "stable_charges": null, "transition_levels": [{"charges": "+2/0", "above_valence_band_eV": null, "below_conduction_band_eV": null}, {"charges": "0/-1", "above_valence_band_eV": null, "below_conduction_band_eV": null}]}, "ground_state": {"method": "r²SCAN", "program": "our DFT code", "energy_above_hull_meV_per_atom": 0, "magnetic_order": "none"}, "notes_on_the_results": {"notes": ["Charges from +3 to −1 were calculated, in a supercell of 80 atoms whose images lie 12.8 Å apart. There, at one mean-value k-point, away from Γ, VASP relaxed 14 defect structures with PBEsol, and then, with r²SCAN, the best at each charge that the defect held. A relaxation stops, often at its first step in the second functional, once it is predicted to gain under 4 meV more in the first or 8 meV in the second, and that gain is counted. One that runs out of steps may have up to 50 meV left. The size correction (after Kumagai and Oba) uses a static permittivity of 11 to 21 by axis. Of two sites it is on the one that is lowest at a charge of −1, by 0.23 eV in PBEsol. Its other charges were started only there, and on another site its levels may differ.", "VASP then ran HSE06 on four of the defect's structures and on the perfect cell, with the atoms held. Those are the states that were stable in r²SCAN or might become so, and the hybrid hasn't tested any other charge. The valence-band top is the perfect cell's highest level, moved by r²SCAN's step from its k-point to the true top, and the gap of 2.1 eV is HSE06's by our DFT code. These values leave out spin–orbit coupling, which narrows the ground state's gap by 0.03 eV.", "As the Fermi level rises through the gap, the defect's charge seems to go from +2 to 0, then −1. (+2/0) isn't settled: at a charge of 0, the study in r²SCAN, with self-interaction taken out, traps its hole, and the hybrid binds it less than that study does, and by under 0.6 eV if at all, on a structure from that study. The charge of +2 may not be stable at all, since the state at a charge of 0 may lie lower. (0/−1) isn't settled: at a charge of 0, the study in r²SCAN, with self-interaction taken out, traps its hole, and the hybrid binds it less than that study does, and by under 0.6 eV if at all, on a structure from that study.", "Counting from the valence-band top, the study from r²SCAN's energies, in the same gap, has (+2/0) unsettled at 0.10 eV; (0/−1) at 0.32 eV. That study's energy at a charge of 0 isn't plain r²SCAN's, whose self-interaction tends to spread a carrier. The trapped hole's energy is taken from its orbital, as calculated in the same structure without that carrier. Not all of that study's levels are settled.", "At a charge of −1, it has 2 Sb at 2.03 Å and 2 Ag at 2.27 to 3.13 Å, where S had 2 Sb at 2.51 to 2.53 Å and 2 Ag at 2.63 to 3.07 Å, and lies 0.4 Å off the site. At a charge of +2, with one unpaired electron and 55% of the atoms' spin on one N, it has 1 S at 1.70 Å, 1 Sb at 2.10 Å and 1 Ag at 2.22 Å, where S had 2 Sb at 2.51 to 2.53 Å and 2 Ag at 2.63 to 3.07 Å (of which 1 Ag is now 3.52 Å away and 1 Sb is now 4.32 Å away), and lies 1.2 Å off the site, and one S atom has moved 0.9 Å towards the defect's site.", "With self-interaction taken out, the study in r²SCAN traps a hole 0.32 eV from the valence-band top, at a charge of 0. Methods can differ by half an eV or more on such a carrier, even on one structure.", "These further numbers aren't settled. A state at a charge of 0 isn't counted, since a carrier is bound less than in r²SCAN with its self-interaction taken out. If it is counted, then by HSE06's own states, at +2, 0 and −1, (+2/0) lies 0.07 eV above the valence-band top, and (0/−1) lies 0.29 eV above the valence-band top.", "The remaining notes are on the crystal's structure and ground state.", "Learned potentials relaxed some other structures of this formula and put them higher, and DFT didn't calculate them, so one may still be lower."]}, "run_times": {"this_property": ["Our DFT code, r²SCAN single point (16 atoms, 30 k-points): 12 s on 4 vCPUs (AMD EPYC).", "Our DFT code, HSE06 single point with band energies (16 atoms, 30 k-points, bands at 4 k-points): 2.3 min on 16 vCPUs (AMD EPYC).", "Our DFT code, r²SCAN single point with band energies (16 atoms, 60 k-points, bands at 4 k-points): 20 s on 4 vCPUs (AMD EPYC).", "Our DFT code, r²SCAN DFPT Γ-point phonons, permittivity and Born charges with their ground state (16 atoms, 40 k-points, further k-points of its own for the field's response): 3.3 min on 16 vCPUs (AMD EPYC).", "pydefect, finite-size charge corrections, 21 runs: 2 to 4 s each on 4 vCPUs, summing to 48 s.", "Its runs, timed or not, include those on the perfect crystal, and the semilocal search for the defect's structures."]}}